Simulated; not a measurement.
{"formula": "ZrIr", "space_group": "P2_1/m", "property": "Bader charges", "method": {"name": "r²SCAN, with Bader's analysis of the density", "program": "our DFT code", "known_error": "In our tests on over 100 crystals, our DFT code's and VASP's mean charges of an element differed by 0.01 e in the median, and by about 0.3 e at most, in perchlorates, where our DFT code's match a calculation with all the electrons."}, "notes": ["A Bader charge is not an oxidation state: in a salt it's usually smaller, and in an alloy it also counts how the atoms share the space.", "Our own script averages the atoms' charges, and gives any maximum of the density on a bond between two like atoms of a non-metal or metalloid to those atoms.", "Electrons between the atoms, as in an electride, count as an atom's unless the density has a maximum there.", "The values leave out spin–orbit coupling."], "values": {"mean_charges_e": {"Zr": 1.7, "Ir": -1.7}, "mean_basin_volumes_Å3": {"Zr": 12.9, "Ir": 23.3}}, "structure": {"cell": {"a": 3.147, "b": 4.52, "c": 5.218, "beta": 102.51}, "sites": [["Zr", "2e", 0.1088, 0.25, 0.2817], ["Ir", "2e", 0.4292, 0.25, 0.8127]], "relaxed_in": "r²SCAN", "starting_structure": "a calculated one from the Alexandria database"}, "ground_state": {"method": "r²SCAN", "program": "our DFT code", "energy_above_hull_meV_per_atom": 30, "magnetic_order": "none"}, "notes_on_the_results": {"notes": ["The remaining notes are on the crystal's structure and ground state.", "The crystal lies 30 meV per atom above another structure of this formula, one from the Materials Project in space group Cmcm."]}, "run_times": {"this_property": ["Our DFT code, r²SCAN single point with Bader charges (4 atoms, 2,940 k-points): 15 s on 16 vCPUs (Intel Xeon)."]}}